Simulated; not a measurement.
{"formula": "MoPdPt4", "space_group": "C2/m", "property": "Bader charges", "method": {"name": "r²SCAN, with Bader's analysis of the density", "program": "our DFT code", "known_error": "In our tests on over 100 crystals, our DFT code's and VASP's mean charges of an element differed by 0.01 e in the median, and by about 0.3 e at most, in perchlorates, where our DFT code's match a calculation with all the electrons."}, "notes": ["Sites are numbered by element in the order of the structure's list, and are given only where an element's atoms differ by 0.05 e or more.", "A Bader charge is not an oxidation state: in a salt it's usually smaller, and in an alloy it also counts how the atoms share the space.", "Our own script averages the atoms' charges, and gives any maximum of the density on a bond between two like atoms of a non-metal or metalloid to those atoms.", "Electrons between the atoms, as in an electride, count as an atom's unless the density has a maximum there.", "The values leave out spin–orbit coupling."], "values": {"mean_charges_e": {"Mo": 1.24, "Pd": 0.03, "Pt": -0.32}, "charges_of_unlike_sites_e": {"Pt1": -0.38, "Pt2": -0.25}, "mean_basin_volumes_Å3": {"Mo": 12.5, "Pd": 13.8, "Pt": 16.1}}, "structure": {"cell": {"a": 4.804, "b": 8.355, "c": 4.804, "beta": 109.77}, "sites": [["Mo", "2a", 0, 0, 0], ["Pd", "2d", 0, 0.5, 0.5], ["Pt", "4g", 0, 0.334, 0], ["Pt", "4h", 0, 0.162, 0.5]], "relaxed_in": "r²SCAN", "starting_structure": "a calculated one from the Alexandria database"}, "ground_state": {"method": "r²SCAN", "program": "our DFT code", "energy_above_hull_meV_per_atom": 40, "magnetic_order": "none"}, "run_times": {"this_property": ["Our DFT code, r²SCAN single point with Bader charges (6 atoms, 10×10×10 k-mesh): 34 s on 4 vCPUs (AMD EPYC)."]}}